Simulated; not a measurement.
{"material": "amorphous SiO₂/largely crystalline HfO₂ with an oxide layer of 75% Gd and 25% Li", "family": "dipole layers between amorphous silica and largely crystalline hafnia", "design": {"dopant": "Gd", "codopant": "Li", "share": 25}, "added_cations_1e14_per_cm2": {"Gd": 5.44, "Li": 1.81}, "method": "Learned potentials made this structure. NEP89 quenched the two films, and PET-MAD relaxed them, and then, with every mass set to 25 u, melted the middle of the stack at 5000 K, held it at 3200 K for 4.5 ps, cooled it to 1400 K in 9 ps and then to 100 K, and relaxed it. r²SCAN in VASP at 420 eV (PAW, Γ point, dipole correction) then relaxed it for up to 12 steps, towards 0.12 eV/Å. Atoms tagged 0 stayed where the potentials put them, and those tagged 2 moved as one body. A threshold shift is the vacuum step of a blank, which is the same stack with a layer of HfO₂, less this stack's. The learned potential is poor for open 4f shells, so it melted Y in place of Gd, and only the DFT relaxation tells the two apart. There Gd is trivalent, with its 4f electrons held in the core, so their levels are left out of the gap. Our DFT code has no PAW file of Eu, Gd or Yb with 4f in the core, so VASP calculated these cells. The undoped ones are our DFT code's.", "check_against_measurements": "This method missed its check: for six elements, differences between mean shifts were 0.32 V off, where 0.25 was allowed and predicting no change gives 0.44. That supports a large change's direction, and not its size. The other quantities are unchecked. Measured with Gd alone, in other stacks: about −0.35 V from a cap of unknown dose, though +0.11 V without the gate's silicon overlayer (Caraveo-Frescas et al., Applied Physics Letters, 2012). No measured shift was compared for Li.", "limits": "There is no silicon channel, gate metal or fixed charge, and the layer was put at the interface by hand. The potentials have no explicit long-range electrostatics. PET-MAD's energies favour large dipoles more than r²SCAN's do, so it probably exaggerates differences between layers. The slab's free faces can set its gap. The melt's height is fixed by an assumed volume for each oxide, which the added thickness mostly repeats.", "note": "This is one small glass. Its step scatters from glass to glass by 0.6 to 1.2 V, depending on the layer, so only the mean of many is a prediction. A state's shares are of its weight inside VASP's PAW spheres, and another division would give other shares.", "zero_of_the_shifts": "The blank only adds HfO₂ to HfO₂, which should shift nothing, yet its vacuum step lies 0.26 ± 0.05 V from that of the stack with no layer, for an unknown cause. So the zero of these shifts is unsure by about that much, and those from the blank were mostly more negative than the measured ones.", "threshold_shift_of_all_cells_V": {"mean": -0.629, "standard_error": 0.085, "cells": 126, "mean_from_the_stack_with_no_layer": -0.366}, "r2SCAN": {"vacuum_step_hafnia_less_silica_eV": -2.26, "slab_gap_eV": 3.031, "highest_filled_state_shares": {"O": 0.98, "Si": 0.01, "Hf": 0.0, "Li": 0.01, "Gd": 0.0}, "lowest_empty_state_shares": {"O": 0.14, "Si": 0.0, "Hf": 0.86, "Li": 0.0, "Gd": 0.0}, "threshold_shift_V": 0.364, "largest_force_left_eV_per_angstrom": 0.231, "dopants": {"Gd": {"effective_coordination_number": 5.64, "oxygen_bond_angstrom": 2.299, "share_of_its_oxygens_on_Si": 0.46, "share_of_its_oxygens_on_Hf": 0.68}, "Li": {"effective_coordination_number": 2.47, "oxygen_bond_angstrom": 1.888, "share_of_its_oxygens_on_Si": 0.67, "share_of_its_oxygens_on_Hf": 0.33}}, "Si_O_Si_bridges": 40, "oxygens_on_one_Si": 16, "O_O_bonds": 0}, "structure_from_the_learned_potentials": {"cell_angstrom": [10.5, 10.5, 29.0], "elements": "O O O O Si Si O Si Si Si Si O O Si O O O O Si O O O Si O O O Si Si O Si Si Si Si O O O O Si O O O Si O Si O O O O Si O O O O O O Si Si O Si O O O O O Si O O O O Si O O Hf O O O O O O O O O O O O O O Hf O Hf O Hf O O Hf O O O O O Hf Hf O Hf O O O O O Hf O Hf Hf Hf O Hf O Hf O Hf O O O O O O Hf Hf Hf O Hf O O O Hf Hf Hf O O O O Hf Hf O O O Li Gd Li O Gd O O Gd Gd O O Gd Gd O O O", "tags": "111001101011111101001001001001000101011101111011100000110100111010100101112111121122211222112212121121212222222112221212121211122212112121121112111111111111111111", "positions_angstrom": [[1.741, 3.711, 11.324], [8.814, 6.201, 15.807], [1.504, 1.438, 12.697], [1.158, 9.436, 7.411], [10.282, 9.322, 8.217], [7.11, 7.477, 12.202], [0.692, 7.79, 17.84], [3.871, 9.848, 6.725], [1.777, 3.099, 12.858], [7.702, 5.45, 6.677], [3.376, 0.387, 9.571], [4.088, 7.064, 10.889], [1.41, 6.227, 10.866], [7.595, 6.974, 14.952], [6.481, 4.157, 14.604], [8.073, 2.646, 12.932], [6.388, 6.367, 6.478], [9.99, 1.938, 11.048], [8.786, 3.986, 9.07], [4.925, 8.612, 6.555], [10.301, 4.484, 9.509], [4.45, 1.598, 9.047], [5.206, 7.167, 7.238], [8.118, 8.561, 11.468], [5.641, 7.363, 8.803], [8.546, 9.056, 5.637], [1.802, 6.352, 14.972], [4.771, 2.083, 7.533], [7.656, 3.997, 5.942], [1.277, 4.803, 10.138], [1.164, 9.407, 5.799], [3.706, 4.853, 8.133], [9.131, 0.048, 6.04], [4.837, 4.975, 9.346], [3.899, 6.18, 7.198], [8.044, 3.512, 10.414], [9.299, 10.493, 7.67], [8.351, 2.182, 11.348], [5.954, 8.272, 13.01], [0.606, 3.534, 13.875], [9.624, 7.906, 7.757], [9.708, 8.829, 11.341], [1.617, 5.866, 13.436], [7.104, 2.729, 14.236], [4.235, 10.43, 10.822], [0.422, 7.996, 5.391], [1.82, 0.712, 10.122], [6.594, 6.42, 11.061], [5.28, 6.405, 10.074], [3.931, 3.467, 7.302], [6.352, 2.299, 7.401], [4.395, 0.877, 6.49], [0.125, 0.099, 5.334], [2.744, 9.601, 5.54], [3.315, 3.039, 13.532], [0.681, 0.897, 11.361], [9.46, 7.758, 6.121], [2.172, 8.282, 12.678], [7.792, 2.586, 6.748], [8.871, 6.288, 5.901], [7.818, 6.609, 13.4], [7.484, 0.946, 10.974], [8.001, 8.534, 15.322], [8.246, 1.367, 5.758], [4.16, 1.912, 14.469], [8.867, 2.793, 7.959], [10.431, 10.116, 12.055], [2.251, 5.004, 8.832], [7.91, 5.144, 8.282], [1.292, 7.006, 12.275], [3.472, 9.816, 8.313], [10.262, 9.158, 9.821], [1.515, 0.282, 15.022], [3.28, 7.659, 17.981], [1.544, 9.486, 23.664], [3.429, 0.674, 18.047], [1.011, 1.023, 18.549], [0.948, 3.846, 18.373], [8.606, 7.98, 17.967], [6.787, 5.988, 23.666], [0.545, 6.016, 19.672], [1.274, 5.354, 16.181], [1.859, 7.736, 21.847], [9.602, 9.491, 23.614], [9.598, 5.995, 23.621], [5.877, 2.554, 19.637], [1.287, 1.959, 16.044], [5.639, 0.738, 23.235], [4.389, 4.245, 21.654], [8.231, 5.991, 22.144], [5.843, 8.105, 17.819], [2.011, 9.62, 18.379], [4.389, 0.738, 21.649], [7.115, 4.24, 21.851], [4.639, 7.738, 19.564], [7.114, 0.739, 21.85], [5.983, 4.271, 17.64], [4.345, 5.998, 23.612], [5.76, 6.048, 19.569], [3.402, 4.424, 17.823], [5.643, 4.24, 23.238], [4.752, 0.842, 19.543], [7.113, 7.74, 21.853], [1.96, 5.903, 18.256], [1.862, 0.738, 21.846], [9.641, 0.739, 21.66], [9.601, 2.489, 23.615], [6.788, 9.49, 23.666], [1.86, 4.242, 21.841], [2.977, 9.487, 22.13], [4.346, 9.49, 23.604], [9.831, 0.62, 19.544], [9.854, 8.154, 16.17], [0.396, 0.738, 23.241], [9.64, 4.242, 21.661], [5.639, 7.739, 23.239], [6.056, 0.583, 17.883], [0.397, 4.238, 23.242], [8.789, 4.232, 17.779], [0.394, 7.736, 23.245], [10.249, 10.041, 15.598], [1.543, 5.984, 23.665], [8.492, 9.475, 20.056], [1.544, 2.491, 23.658], [3.218, 5.967, 19.954], [3.299, 2.57, 19.825], [4.724, 4.263, 19.456], [2.98, 5.989, 22.133], [8.229, 9.49, 22.143], [4.346, 2.49, 23.603], [9.807, 4.321, 19.509], [6.788, 2.489, 23.662], [3.499, 0.437, 14.324], [10.264, 7.542, 12.144], [8.231, 2.489, 22.141], [9.884, 7.722, 19.561], [2.978, 2.491, 22.128], [8.643, 0.479, 17.93], [8.876, 2.474, 19.882], [9.642, 7.736, 21.66], [3.234, 9.431, 19.978], [2.422, 2.451, 17.732], [7.174, 9.533, 18.459], [4.388, 7.738, 21.651], [8.087, 2.299, 15.537], [3.996, 2.571, 15.98], [8.591, 0.384, 15.612], [4.814, 4.696, 15.786], [5.856, 0.878, 10.413], [5.788, 9.514, 19.938], [10.12, 3.844, 15.702], [8.539, 5.984, 19.906], [3.399, 6.542, 15.326], [7.303, 6.036, 17.88], [4.394, 8.305, 16.14], [6.171, 6.639, 15.719], [2.414, 9.583, 16.319], [4.116, 8.766, 12.09], [7.326, 2.44, 17.859], [5.752, 1.763, 14.093], [0.503, 9.405, 19.786], [0.878, 7.652, 15.062]]}, "structure_after_r2SCAN": {"cell_angstrom": [10.5, 10.5, 29.0], "elements": "O O O O Si Si O Si Si Si Si O O Si O O O O Si O O O Si O O O Si Si O Si Si Si Si O O O O Si O O O Si O Si O O O O Si O O O O O O Si Si O Si O O O O O Si O O O O Si O O Hf O O O O O O O O O O O O O O Hf O Hf O Hf O O Hf O O O O O Hf Hf O Hf O O O O O Hf O Hf Hf Hf O Hf O Hf O Hf O O O O O O Hf Hf Hf O Hf O O O Hf Hf Hf O O O O Hf Hf O O O Li Gd Li O Gd O O Gd Gd O O Gd Gd O O O", "tags": "111001101011111101001001001001000101011101111011100000110100111010100101112111121122211222112212121121212222222112221212121211122212112121121112111111111111111111", "positions_angstrom": [[1.882, 3.713, 11.135], [9.333, 5.968, 15.453], [1.623, 1.402, 12.536], [1.158, 9.436, 7.411], [10.282, 9.322, 8.217], [7.194, 7.382, 12.183], [1.21, 7.519, 17.425], [3.871, 9.848, 6.725], [2.052, 3.034, 12.608], [7.702, 5.45, 6.677], [3.456, 0.348, 9.56], [4.072, 7.084, 10.92], [1.35, 6.339, 10.702], [8.052, 6.686, 14.692], [6.854, 3.872, 14.303], [8.442, 2.328, 12.72], [6.388, 6.367, 6.478], [10.133, 1.864, 10.728], [8.786, 3.986, 9.07], [4.925, 8.612, 6.555], [10.276, 4.512, 9.518], [4.45, 1.598, 9.047], [5.206, 7.167, 7.238], [8.141, 8.536, 11.507], [5.641, 7.363, 8.803], [8.546, 9.056, 5.637], [2.319, 6.226, 14.606], [4.771, 2.083, 7.533], [7.656, 3.997, 5.942], [1.264, 4.852, 10.086], [1.164, 9.407, 5.799], [3.706, 4.853, 8.133], [9.131, 0.048, 6.04], [4.822, 4.981, 9.358], [3.899, 6.18, 7.198], [8.057, 3.428, 10.385], [9.299, 10.493, 7.67], [8.509, 2.014, 11.109], [6.084, 8.075, 13.212], [1.005, 3.629, 13.644], [9.624, 7.906, 7.757], [9.725, 8.858, 11.35], [2.067, 5.936, 13.038], [7.435, 2.426, 13.966], [4.407, 10.4, 10.752], [0.422, 7.996, 5.391], [1.911, 0.599, 10.077], [6.554, 6.433, 11.04], [5.237, 6.417, 10.063], [3.931, 3.467, 7.302], [6.352, 2.299, 7.401], [4.395, 0.877, 6.49], [0.125, 0.099, 5.334], [2.744, 9.601, 5.54], [3.633, 2.87, 13.148], [0.754, 0.839, 11.237], [9.46, 7.758, 6.121], [2.194, 8.539, 12.508], [7.792, 2.586, 6.748], [8.871, 6.288, 5.901], [8.065, 6.388, 13.128], [7.658, 0.78, 10.692], [8.36, 8.269, 15.079], [8.246, 1.367, 5.758], [4.464, 1.697, 14.027], [8.867, 2.793, 7.959], [10.424, 10.174, 12.056], [2.251, 5.004, 8.832], [7.91, 5.144, 8.282], [1.434, 7.138, 12.1], [3.472, 9.816, 8.313], [10.275, 9.17, 9.832], [1.857, -0.104, 14.514], [3.807, 7.387, 17.543], [2.153, 9.2, 23.212], [3.952, 0.386, 17.59], [1.541, 0.704, 18.064], [1.336, 3.471, 17.783], [9.13, 7.69, 17.626], [7.395, 5.701, 23.214], [1.098, 5.697, 19.185], [1.923, 5.166, 15.806], [2.467, 7.449, 21.395], [10.21, 9.204, 23.162], [10.207, 5.709, 23.169], [6.358, 2.238, 19.25], [1.738, 1.61, 15.56], [6.248, 0.452, 22.783], [4.998, 3.959, 21.202], [8.84, 5.705, 21.692], [6.381, 7.842, 17.443], [2.567, 9.325, 17.886], [4.997, 0.452, 21.197], [7.723, 3.954, 21.399], [5.172, 7.466, 19.118], [7.722, 0.453, 21.398], [6.406, 3.958, 17.272], [4.953, 5.712, 23.16], [6.257, 5.751, 19.183], [3.842, 4.12, 17.45], [6.251, 3.953, 22.786], [5.258, 0.52, 19.1], [7.721, 7.453, 21.401], [2.542, 5.712, 17.82], [2.47, 0.452, 21.395], [10.25, 0.453, 21.208], [10.209, 2.203, 23.163], [7.396, 9.203, 23.214], [2.468, 3.956, 21.389], [3.585, 9.201, 21.678], [4.954, 9.204, 23.152], [10.397, 0.317, 19.101], [10.291, 7.916, 15.85], [1.005, 0.451, 22.79], [10.249, 3.956, 21.21], [6.247, 7.452, 22.787], [6.557, 0.256, 17.478], [1.006, 3.952, 22.79], [9.24, 3.985, 17.428], [1.003, 7.45, 22.793], [10.629, 9.779, 15.285], [2.152, 5.698, 23.213], [9.078, 9.194, 19.641], [2.152, 2.205, 23.206], [3.76, 5.71, 19.53], [3.809, 2.262, 19.402], [5.209, 3.947, 19.03], [3.588, 5.703, 21.681], [8.838, 9.203, 21.691], [4.955, 2.204, 23.151], [10.353, 4.032, 19.078], [7.396, 2.203, 23.21], [3.826, 0.221, 13.8], [10.371, 7.612, 12.17], [8.84, 2.203, 21.689], [10.46, 7.432, 19.142], [3.587, 2.204, 21.676], [9.165, 0.172, 17.541], [9.452, 2.177, 19.466], [10.25, 7.45, 21.208], [3.808, 9.166, 19.517], [2.897, 2.109, 17.237], [7.711, 9.247, 18.085], [4.997, 7.452, 21.199], [8.342, 1.917, 15.26], [4.332, 2.297, 15.564], [8.962, 0.093, 15.253], [5.168, 4.468, 15.421], [5.978, 0.867, 10.227], [6.355, 9.228, 19.555], [10.722, 3.573, 15.575], [9.117, 5.702, 19.525], [3.928, 6.437, 14.838], [7.774, 5.734, 17.549], [5.144, 8.106, 15.553], [6.659, 6.288, 15.465], [2.899, 9.344, 15.832], [4.28, 8.833, 12.119], [7.822, 2.143, 17.502], [6.056, 1.519, 13.692], [1.076, 9.121, 19.323], [1.33, 7.466, 14.785]]}, "run_times": ["melt and quench of 2 cells with the learned potential PET-MAD, 64 runs (162 atoms): 2,185 to 7,418 s each on 4 vCPUs (AMD EPYC, Intel Xeon).", "r²SCAN relaxation in VASP, 126 runs (162 atoms): 1,263 to 5,955 s each on 16 vCPUs (AMD EPYC, Intel Xeon).", "HSE06 single point in VASP, 4 runs (162 atoms): 1,555 to 2,656 s each on 16 vCPUs (AMD EPYC)."]}